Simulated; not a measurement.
{"formula": "MgSb2Se4", "space_group": "Cmc2_1", "property": "orbital make-up of the electronic states", "method": {"name": "r²SCAN+rVV10, with Löwdin's projections of the states", "program": "our DFT code", "known_error": "In our tests on 61 crystals, our DFT code and VASP agreed within 0.05 eV on a centre and 1 point on a share nine times in ten, but another choice of orbitals often changes a share by 10 to 60% of itself, and typically moves a centre by 0.1 eV, or by 0.3 for an early metal's d and 0.7 for a metal's p."}, "notes": ["Our DFT code projects the states on free atoms' orbitals, made orthogonal by Löwdin's method, and our own script averages over energy, so counts and shares are approximate.", "A shell's centre is the mean energy of the middle 80% of its filled states, over all its element's atoms, and its marks are the means around their 10% and 90% points. Its count includes its share of the bonds, so a formally empty shell has one too.", "Energies are from the valence-band top, and states are counted down to −17 eV. A shell may have gaps between its marks, so its centre is a mean and needn't be a level. Weight in a distant band can pull a mark far out, and the centre too.", "The shares of the highest filled and the lowest empty state are means over any states that are degenerate with them. Those within 0.3 eV can differ, since a flatter band nearby can outweigh that state.", "The rest of the states lies in shells that aren't named, such as most elements' outer s, or in no orbital, as between the atoms. Most metals' empty p shells aren't projected on, so their neighbours' counts and shares take in part of that weight.", "These states are calculated without spin–orbit coupling, which would split Sb 5p and Se 4p.", "The remaining notes are on the crystal's structure and ground state.", "The gap in r²SCAN+rVV10 is typically 20 to 30% too narrow, by our tests."], "values": {"filled_shells": {"Sb 5s": {"electrons_per_atom": 1.9, "centre_eV": -8.42, "lower_mark_eV": -13.0, "upper_mark_eV": -1.5}, "Sb 5p": {"electrons_per_atom": 2.5, "centre_eV": null, "lower_mark_eV": null, "upper_mark_eV": -1.7}, "Se 4p": {"electrons_per_atom": 4.7, "centre_eV": -2.55, "lower_mark_eV": -5.3, "upper_mark_eV": -0.8}}, "shares_within_0.3_eV_of_the_valence_band_top_percent": {"Se 4p": 75, "Sb 5s": 14, "Sb 5p": 8, "the rest": 3}, "shares_within_0.3_eV_of_the_conduction_band_bottom_percent": {"Sb 5p": 62, "Se 4p": 20, "Sb 5s": 1, "the rest": 17}, "shares_of_the_highest_filled_state_percent": {"Se 4p": 78, "Sb 5s": 14, "Sb 5p": 6, "the rest": 2}, "shares_of_the_lowest_empty_state_percent": {"Sb 5p": 63, "Se 4p": 17, "Sb 5s": 2, "the rest": 19}}, "structure": {"cell": {"a": 3.965, "b": 13.313, "c": 14.28}, "sites": [["Mg", "4a", 0, 0.1221, 0], ["Sb", "4a", 0, 0.1754, 0.377], ["Sb", "4a", 0, 0.4173, 0.1305], ["Se", "4a", 0, 0.0476, 0.1749], ["Se", "4a", 0, 0.1968, 0.8242], ["Se", "4a", 0, 0.2452, 0.5477], ["Se", "4a", 0, 0.4857, 0.9593]], "relaxed_in": "r²SCAN+rVV10", "starting_structure": "a calculated one, made by putting other elements into a structure from the Materials Project or the Crystallography Open Database and relaxing it with the learned potential PET-OMat"}, "ground_state": {"method": "r²SCAN+rVV10", "program": "our DFT code", "energy_above_hull_meV_per_atom": 0, "magnetic_order": "none"}, "notes_on_the_results": {"notes": ["Part of Sb 5p lies far down, among the s bands, which pull its lower mark down to −11.0 eV, and can pull its centre too, which comes out at −4.06 eV, so neither is given as a value."]}, "run_times": {"this_property": ["Our DFT code, r²SCAN+rVV10 single point with density of states (14 atoms, 147 k-points, 900-point k-mesh for the density of states): 77 s on 16 vCPUs (AMD EPYC)."]}}